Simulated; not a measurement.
{"formula": "SrCoF5", "space_group": "C2/c", "property": "orbital make-up of the electronic states", "method": {"name": "r²SCAN+U (U = 2.3 eV on Co), with Löwdin's projections of the states", "program": "our DFT code", "known_error": "In our tests on eleven compounds of Cr to Ni, VASP's U, which acts on other orbitals than our DFT code's, gave the d states 1 to 9 points more of the valence edge, in one made the lowest empty state another band's, and moved the d states' centre up by up to 0.4 eV and the anion's p down by up to 0.6 in the five where those were compared, while another choice of orbitals often changes a share by 10 to 60% of itself."}, "notes": ["Our DFT code projects the states on free atoms' orbitals, made orthogonal by Löwdin's method, and our own script averages over energy, so counts and shares are approximate.", "A shell's centre is the mean energy of the middle 80% of its filled states, over all its element's atoms, and its marks are the means around their 10% and 90% points. Its count includes its share of the bonds, so a formally empty shell has one too.", "What a shell has below the lowest energy that is counted, as in the 2s bands of N, O and F, is left out, so its count can be short.", "Energies are from the valence-band top, and states are counted down to −12 eV. A shell may have gaps between its marks, so its centre is a mean and needn't be a level. Weight in a distant band can pull a mark far out, and the centre too.", "The U lowers the filled states of the shell that it acts on and raises the empty ones, so these figures depend on its size.", "The shares of the highest filled and the lowest empty state are means over any states that are degenerate with them. Those within 0.3 eV can differ, since a flatter band nearby can outweigh that state.", "The rest of the states lies in shells that aren't named, such as most elements' outer s, or in no orbital, as between the atoms. Most metals' empty p shells aren't projected on, so their neighbours' counts and shares take in part of that weight.", "The empty d shell of Sr is projected on for the shares, and not for the counts.", "The d shell of Sr is wide enough to take in part of the neighbours' states, so its weight in the filled states can be too high.", "The remaining notes are on the crystal's structure and ground state.", "In our tests on five chlorides and bromides, the gap in r²SCAN with a U was up to 1.5 eV too narrow. We have tested no fluoride, whose gap may be several eV too narrow.", "r²SCAN+U can choose the wrong magnetic order, or give one to a crystal that really has none."], "caution": "The crystal's structure or ground state is in some doubt; see the notes after the results.", "values": {"filled_shells": {"Co 3d": {"electrons_per_atom": 6.6, "centre_eV": -4.19, "lower_mark_eV": -6.2, "upper_mark_eV": -0.5}, "F 2p": {"electrons_per_atom": 5.7, "centre_eV": -1.91, "lower_mark_eV": -3.8, "upper_mark_eV": -0.8}}, "shares_within_0.3_eV_of_the_valence_band_top_percent": {"F 2p": 62, "Co 3d": 35, "Sr 4d": 1, "the rest": 2}, "shares_within_0.3_eV_of_the_conduction_band_bottom_percent": {"Co 3d": 87, "F 2p": 12, "Sr 4d": 1}, "shares_of_the_highest_filled_state_percent": {"F 2p": 73, "Co 3d": 24, "Sr 4d": 1, "the rest": 2}, "shares_of_the_lowest_empty_state_percent": {"Co 3d": 88, "F 2p": 11, "Sr 4d": 1}}, "structure": {"cell": {"a": 9.311, "b": 6.69, "c": 7.828, "beta": 114.82}, "sites": [["Sr", "4e", 0, 0.4514, 0.25], ["Co", "4a", 0, 0, 0], ["F", "4e", 0, 0.0664, 0.25], ["F", "8f", 0.0124, 0.2887, 0.9728], ["F", "8f", 0.2151, 0.0189, 0.6098]], "relaxed_in": "r²SCAN+U (U = 2.3 eV on Co)", "starting_structure": "a calculated one from the Alexandria database"}, "ground_state": {"method": "r²SCAN+U", "program": "our DFT code", "energy_above_hull_meV_per_atom": 0, "magnetic_order": "antiferromagnetic"}, "notes_on_the_results": {"notes": ["The remaining notes are on the crystal's structure and ground state.", "Learned potentials relaxed some other structures of this formula and put them higher, and DFT didn't calculate them, so one may still be lower.", "The electrons with a U may settle in several states, and this is the lowest that a search found in this cell."]}, "run_times": {"this_property": ["Our DFT code, r²SCAN+U single point with density of states, 2 runs (14 atoms, 100 k-points, 968-point k-mesh for the density of states, spin-polarised): 93 to 94 s each on 16 vCPUs (AMD EPYC).", "Of these, the runs added for the analysis of the shells (methods run: r²SCAN+U) used 25 vCPU-minutes.", "Of these, the runs added for the analysis of the band edges (methods run: r²SCAN+U) used 25 vCPU-minutes.", "A calculation may also rest on runs that weren't added for it."]}}